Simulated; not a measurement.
{"formula": "CsKPb2Cl6", "space_group": "R3", "property": "spin–orbit splittings at the band edges", "method": {"name": "r²SCAN with spin–orbit coupling", "program": "dft", "known_error": "In our tests on 11 semiconductors with no atom heavier than tellurium, r²SCAN's split-off energies were typically 5% under the measured ones (in Carrier and Wei, arXiv:cond-mat/0403409), while its gaps are usually too narrow, and its spin splittings have had only one test against measurement (Sakano et al., arXiv:1205.3005)."}, "notes": ["The bands, and so the gap, were made self-consistent with spin–orbit coupling, with no atom moved.", "Coordinates of k are in the reciprocal axes of the conventional cell.", "The remaining notes are on the crystal's structure and ground state.", "Without spin–orbit coupling, the gap in r²SCAN+rVV10 of a halide of Tl or Pb is typically about 10% too narrow.", "With spin–orbit coupling a gap in r²SCAN+rVV10 is usually too narrow, so it needn't be nearer the real one than the gap without."], "caution": "Some of these results are doubtful; see the notes after them.", "structure": {"cell": {"a": 7.867, "c": 18.864}, "sites": [["Cs", "3a", 0, 0, 0], ["K", "3a", 0, 0, 0.4754], ["Pb", "3a", 0, 0, 0.2534], ["Pb", "3a", 0, 0, 0.7588], ["Cl", "9b", 0.0161, 0.399, 0.5133], ["Cl", "9b", 0.0208, 0.5795, 0.0151]], "relaxed_in": "r²SCAN+rVV10", "starting_structure": "a calculated one from the Alexandria database"}, "values": {"r²SCAN_gap_without_the_coupling_eV": 3.19, "r²SCAN_gap_with_the_coupling_eV": 2.03, "valence_top_at": "near k = (0.01, 0.01, 0)", "conduction_bottom_at": "near k = (0.04, 0.04, 0)", "valence_spin_splitting_meV": 11, "valence_spin_splitting_coefficient_α_eV_Å": 0.32, "conduction_spin_splitting_meV": 150, "conduction_spin_splitting_coefficient_α_eV_Å": 1.2}, "ground_state": {"method": "r²SCAN+rVV10", "program": "dft", "energy_above_hull_meV_per_atom": 42, "magnetic_order": "none"}, "notes_on_the_results": {"notes": ["r²SCAN's gap with the coupling, 2.03 eV, is well under HSE06's, 3.57, which can make the spin splittings many times too large.", "Without the coupling, neither edge is a threefold level that lies clear of the other bands, so no split-off energy is given.", "Spins at the valence edge: the band's two branches lie 11 meV apart. The edge lies 0.017 Å⁻¹ from Γ, where time reversal makes them meet, and 2.6 meV higher than the band there. Near Γ they part by 2αk, with a linear coefficient α of 0.32 eV Å across [0 0 1] and next to nothing along it. The spins circle round the point at right angles to k, in Rashba's pattern. Their component along any one axis makes up at most 50% of their squared length, with each direction of k weighted by its splitting squared. Rashba's pattern makes up 98% of the spins' squared length, with the same weights.", "Spins at the conduction edge: the band's two branches lie 153 meV apart. The edge lies 0.067 Å⁻¹ from Γ, where time reversal makes them meet, and 37 meV lower than the band there. Near Γ they part by 2αk, with a linear coefficient α of 1.21 eV Å across [0 0 1] and 0.83 along it. The spins mix Rashba's pattern with a radial one. Their component along any one axis makes up at most 38% of their squared length, with each direction of k weighted by its splitting squared. Rashba's pattern makes up 75% of the spins' squared length, with the same weights."]}, "run_times": {"this_property": ["r²SCAN single point, 2 runs (10 atoms): 7 s (3×3×3 k-mesh) and 16 s (5×5×5 k-mesh) on 4 vCPUs (Intel Xeon).", "r²SCAN single point with band energies, 5 runs (10 atoms, 3×3×3 k-mesh): from 6 s (bands at 3 k-points) to 19 s (bands at 46 k-points) on 4 vCPUs (Intel Xeon), summing to 64 s.", "r²SCAN+SOC single point with band energies (10 atoms, 3×3×3 k-mesh, with a search for the band edges over many further k-points): 35 s on 16 vCPUs (Intel Xeon).", "Together these used 15 vCPU-minutes."]}}